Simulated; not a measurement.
{"material": "amorphous SiO₂/largely crystalline HfO₂ with an oxide layer of 50% Ga and 50% Y", "family": "dipole layers between amorphous silica and largely crystalline hafnia", "design": {"dopant": "Ga", "codopant": "Y", "share": 50}, "added_cations_1e14_per_cm2": {"Ga": 3.63, "Y": 3.63}, "method": "Learned potentials made this structure. NEP89 quenched the two films, and PET-MAD relaxed them, and then, with every mass set to 25 u, melted the middle of the stack at 5000 K, held it at 3200 K for 4.5 ps, cooled it to 1400 K in 9 ps and then to 100 K, and relaxed it. r²SCAN at 500 eV (PAW, Γ point, dipole correction) then relaxed it for up to 12 steps, towards 0.12 eV/Å. Atoms tagged 0 stayed where the potentials put them, and those tagged 2 moved as one body. The undoped stacks' and crystalline oxides' values were calculated beforehand in the DFT code, with the same PAW files. A threshold shift is the vacuum step of a blank, which is the same stack with a layer of HfO₂, less this stack's.", "check_against_measurements": "This method missed its check: for six elements, differences between mean shifts were 0.32 V off, where 0.25 was allowed and predicting no change gives 0.44. That supports a large change's direction, and not its size. The other quantities are unchecked. No measured shift was compared for Ga. Measured with Y alone, in other stacks: −0.14 V for 0.1 nm of its oxide, and −0.22 V for 0.7 nm (Zheng et al., IEEE Transactions on Electron Devices, 2022).", "limits": "There is no silicon channel, gate metal or fixed charge, and the layer was put at the interface by hand. The potentials have no explicit long-range electrostatics. PET-MAD's energies favour large dipoles more than r²SCAN's do, so it probably exaggerates differences between layers. The slab's free faces can set its gap. The melt's height is fixed by an assumed volume for each oxide, which the added thickness mostly repeats.", "note": "This is one small glass. Its step scatters from glass to glass by 0.6 to 1.2 V, depending on the layer, so only the mean of many is a prediction. A state's shares are as the DFT code divides it among the atoms, and another division would give other shares.", "zero_of_the_shifts": "The blank only adds HfO₂ to HfO₂, which should shift nothing, yet its vacuum step lies 0.26 ± 0.05 V from that of the stack with no layer, for an unknown cause. So the zero of these shifts is unsure by about that much, and those from the blank were mostly more negative than the measured ones. This layer's mean shift is negative from the blank and positive from the stack with no layer, so the calculation doesn't show which way it moves a threshold.", "threshold_shift_of_all_cells_V": {"mean": -0.249, "standard_error": 0.071, "cells": 126, "mean_from_the_stack_with_no_layer": 0.009}, "r2SCAN": {"vacuum_step_hafnia_less_silica_eV": -0.317, "slab_gap_eV": 4.113, "highest_filled_state_shares": {"O": 0.95, "Si": 0.0, "Hf": 0.04, "Ga": 0.0, "Y": 0.0}, "lowest_empty_state_shares": {"O": 0.62, "Si": 0.16, "Hf": 0.02, "Ga": 0.03, "Y": 0.17}, "threshold_shift_V": -1.544, "largest_force_left_eV_per_angstrom": 0.085, "dopants": {"Ga": {"effective_coordination_number": 3.83, "oxygen_bond_angstrom": 1.852, "share_of_its_oxygens_on_Si": 0.53, "share_of_its_oxygens_on_Hf": 0.47}, "Y": {"effective_coordination_number": 4.36, "oxygen_bond_angstrom": 2.21, "share_of_its_oxygens_on_Si": 0.31, "share_of_its_oxygens_on_Hf": 0.62}}, "Si_O_Si_bridges": 42, "oxygens_on_one_Si": 12, "O_O_bonds": 0}, "structure_from_the_learned_potentials": {"cell_angstrom": [10.5, 10.5, 29.0], "elements": "O O O O Si O Si O O O O O Si O O Si Si Si O Si Si O O O Si O Si O O Si O O O Si O O O O O Si Si O O Si O O O O O Si Si O O O O O O Si Si O Si O O O Si Si O O Si O O Si O Hf Hf O O O O O O O O O O O O Hf O O Hf Hf O O O Hf Hf O O Hf O Hf Hf O Hf Hf Hf Hf O O Hf O Hf O O O O O O O O O O Hf O O O O Hf Hf Hf Hf O O O O Hf O Hf O O Hf O O Ga O O O Ga Y Y Ga O O O O Ga Y O O O O O Y", "tags": "01001111001000010100011011110001001000001110110010001011111100011010110121211222221112211222122211121112112111222212111121112122211212222221211111111111111111111111", "positions_angstrom": [[7.958, 3.794, 7.679], [6.22, 8.338, 9.931], [5.118, 6.359, 5.379], [9.864, 5.05, 6.128], [2.868, 9.743, 9.584], [0.693, 2.936, 9.8], [3.462, 3.425, 11.253], [6.174, 0.511, 12.547], [9.252, 0.925, 7.831], [0.346, 1.408, 5.698], [3.895, 1.944, 11.726], [6.62, 9.999, 7.693], [1.799, 3.466, 8.642], [5.679, 4.941, 7.468], [5.818, 0.955, 5.52], [1.364, 8.139, 11.57], [1.825, 1.175, 6.375], [7.124, 7.53, 10.998], [1.164, 7.209, 6.586], [4.845, 2.131, 6.071], [5.746, 4.946, 5.835], [6.486, 3.874, 9.767], [9.64, 4.169, 12.281], [1.703, 10.051, 6.381], [0.842, 1.398, 10.412], [6.454, 6.152, 11.443], [8.463, 3.964, 13.342], [7.079, 3.743, 12.416], [5.318, 7.782, 7.709], [0.31, 5.913, 7.16], [3.46, 8.271, 6.034], [2.204, 3.959, 12.062], [8.858, 8.914, 8.86], [5.643, 9.071, 8.642], [4.716, 3.032, 14.37], [2.117, 8.838, 8.46], [7.311, 4.863, 5.371], [4.976, 3.59, 5.319], [1.847, 2.175, 7.663], [2.095, 8.552, 6.861], [9.592, 7.577, 9.419], [0.355, 9.211, 12.204], [7.578, 0.266, 10.162], [9.296, 1.217, 6.201], [1.215, 2.774, 15.112], [3.108, 3.656, 9.579], [4.357, 10.012, 8.96], [9.771, 6.56, 8.186], [8.548, 6.945, 10.457], [6.4, 3.652, 8.152], [5.002, 7.804, 6.109], [8.697, 2.614, 5.625], [0.509, 7.475, 10.268], [8.28, 0.032, 5.652], [10.16, 0.38, 10.016], [8.786, 0.394, 12.431], [4.039, 0.727, 14.792], [8.851, 0.035, 9.147], [7.406, 10.381, 11.788], [2.696, 8.859, 10.946], [6.719, 10.214, 6.056], [3.318, 1.574, 5.797], [5.481, 2.404, 7.581], [0.759, 1.347, 12.029], [10.35, 0.164, 12.696], [8.514, 4.124, 6.183], [2.184, 0.683, 9.838], [6.064, 8.851, 5.431], [6.246, 4.535, 11.264], [7.423, 8.731, 12.054], [1.253, 4.799, 7.893], [4.966, 4.475, 15.079], [6.255, 2.5, 21.857], [8.617, 9.467, 19.495], [7.72, 2.498, 23.25], [8.314, 5.38, 14.137], [10.117, 4.267, 20.094], [1.002, 6.0, 21.86], [1.002, 9.505, 21.857], [1.005, 2.504, 21.867], [8.978, 9.514, 21.66], [3.766, 7.754, 23.616], [0.774, 7.785, 16.12], [9.758, 8.988, 17.942], [2.3, 0.64, 16.53], [6.572, 4.246, 23.679], [3.729, 9.515, 21.661], [0.904, 0.925, 18.068], [7.443, 7.608, 16.002], [3.764, 4.252, 23.627], [5.142, 7.749, 22.151], [7.724, 5.997, 23.249], [2.158, 2.789, 17.791], [1.327, 7.753, 23.669], [8.98, 2.501, 21.668], [5.136, 0.751, 22.149], [6.04, 4.098, 18.158], [4.579, 9.906, 17.838], [7.56, 0.755, 19.929], [10.386, 0.753, 22.152], [4.842, 0.793, 20.042], [2.96, 2.43, 15.782], [3.348, 9.527, 19.57], [6.577, 7.748, 23.675], [3.625, 6.085, 19.497], [6.135, 0.825, 18.477], [7.724, 9.502, 23.246], [3.467, 2.57, 19.536], [10.069, 0.7, 19.792], [2.337, 0.924, 19.685], [2.474, 6.0, 23.246], [6.252, 9.5, 21.861], [2.473, 2.502, 23.254], [9.012, 4.252, 23.623], [2.342, 7.649, 19.745], [1.32, 0.75, 23.678], [9.931, 0.7, 16.619], [2.375, 4.348, 19.82], [1.761, 9.5, 18.276], [10.079, 5.93, 18.088], [9.011, 0.75, 23.624], [10.113, 7.747, 20.061], [4.919, 4.159, 19.958], [8.798, 6.087, 19.623], [6.569, 0.751, 23.675], [10.469, 0.147, 14.293], [3.762, 0.753, 23.623], [1.324, 4.254, 23.681], [10.389, 7.753, 22.147], [8.76, 2.48, 19.508], [0.847, 7.693, 18.271], [10.388, 4.25, 22.155], [7.63, 4.467, 19.345], [8.979, 6.003, 21.663], [9.016, 7.754, 23.616], [3.732, 5.998, 21.663], [2.473, 9.505, 23.244], [3.729, 2.505, 21.669], [5.136, 4.247, 22.154], [7.574, 7.624, 19.322], [6.253, 5.996, 21.864], [0.887, 4.357, 18.467], [4.806, 7.892, 19.898], [7.26, 9.797, 17.868], [3.627, 9.942, 16.116], [7.313, 2.408, 18.023], [3.895, 8.171, 15.945], [3.503, 4.555, 15.83], [7.002, 6.149, 15.046], [5.969, 7.986, 17.7], [9.504, 9.108, 15.862], [10.128, 1.838, 15.144], [5.272, 5.878, 14.336], [4.753, 2.449, 17.882], [5.084, 5.943, 18.063], [1.618, 6.912, 12.556], [4.819, 1.475, 13.233], [0.681, 5.168, 11.48], [10.186, 2.746, 18.118], [4.677, 4.437, 11.527], [2.169, 6.014, 17.773], [8.755, 2.732, 14.361], [6.258, 4.466, 16.124], [2.545, 6.63, 15.538]]}, "structure_after_r2SCAN": {"cell_angstrom": [10.5, 10.5, 29.0], "elements": "O O O O Si O Si O O O O O Si O O Si Si Si O Si Si O O O Si O Si O O Si O O O Si O O O O O Si Si O O Si O O O O O Si Si O O O O O O Si Si O Si O O O Si Si O O Si O O Si O Hf Hf O O O O O O O O O O O O Hf O O Hf Hf O O O Hf Hf O O Hf O Hf Hf O Hf Hf Hf Hf O O Hf O Hf O O O O O O O O O O Hf O O O O Hf Hf Hf Hf O O O O Hf O Hf O O Hf O O Ga O O O Ga Y Y Ga O O O O Ga Y O O O O O Y", "tags": "01001111001000010100011011110001001000001110110010001011111100011010110121211222221112211222122211121112112111222212111121112122211212222221211111111111111111111111", "positions_angstrom": [[7.958, 3.794, 7.679], [6.239, 8.386, 9.929], [5.118, 6.359, 5.379], [9.864, 5.05, 6.128], [2.87, 9.746, 9.583], [0.687, 2.93, 9.759], [3.461, 3.538, 11.134], [6.166, 0.631, 12.528], [9.252, 0.925, 7.831], [0.346, 1.408, 5.698], [3.996, 2.092, 11.561], [6.62, 9.999, 7.693], [1.799, 3.466, 8.642], [5.679, 4.941, 7.468], [5.818, 0.955, 5.52], [1.339, 8.194, 11.594], [1.825, 1.175, 6.375], [7.14, 7.601, 11.007], [1.164, 7.209, 6.586], [4.845, 2.131, 6.071], [5.746, 4.946, 5.835], [6.457, 3.892, 9.754], [9.472, 4.223, 12.167], [1.703, 10.051, 6.381], [0.854, 1.402, 10.36], [6.461, 6.222, 11.381], [8.29, 4.129, 13.253], [6.903, 3.822, 12.379], [5.318, 7.782, 7.709], [0.31, 5.913, 7.16], [3.46, 8.271, 6.034], [2.162, 4.002, 11.921], [8.858, 8.914, 8.86], [5.643, 9.071, 8.642], [4.562, 3.366, 14.131], [2.117, 8.838, 8.46], [7.311, 4.863, 5.371], [4.976, 3.59, 5.319], [1.847, 2.175, 7.663], [2.095, 8.552, 6.861], [9.604, 7.585, 9.421], [0.336, 9.281, 12.204], [7.59, 0.311, 10.144], [9.296, 1.217, 6.201], [1.035, 3.156, 14.79], [3.14, 3.685, 9.48], [4.357, 10.012, 8.96], [9.771, 6.56, 8.186], [8.572, 7.009, 10.493], [6.4, 3.652, 8.152], [5.002, 7.804, 6.109], [8.697, 2.614, 5.625], [0.516, 7.487, 10.293], [8.28, 0.032, 5.652], [10.192, 0.35, 9.988], [8.784, 0.45, 12.41], [3.889, 1.077, 14.608], [8.858, 0.036, 9.144], [7.388, 10.468, 11.777], [2.68, 8.877, 10.956], [6.719, 10.214, 6.056], [3.318, 1.574, 5.797], [5.481, 2.404, 7.581], [0.775, 1.41, 11.965], [10.361, 0.261, 12.658], [8.514, 4.124, 6.183], [2.203, 0.692, 9.809], [6.064, 8.851, 5.431], [6.161, 4.636, 11.196], [7.397, 8.814, 12.058], [1.253, 4.799, 7.893], [4.747, 4.88, 14.716], [5.918, 2.973, 21.505], [8.292, 9.911, 19.151], [7.383, 2.97, 22.897], [8.174, 5.603, 13.94], [9.791, 4.726, 19.74], [0.665, 6.473, 21.508], [0.666, 9.977, 21.504], [0.668, 2.976, 21.514], [8.641, 9.986, 21.307], [3.429, 8.227, 23.263], [0.467, 8.18, 15.802], [9.41, 9.335, 17.62], [2.047, 1.08, 16.248], [6.235, 4.718, 23.327], [3.392, 9.987, 21.308], [0.622, 1.386, 17.78], [7.192, 7.959, 15.681], [3.428, 4.725, 23.274], [4.805, 8.221, 21.798], [7.388, 6.47, 22.896], [1.861, 3.242, 17.471], [0.99, 8.226, 23.316], [8.644, 2.974, 21.315], [4.799, 1.223, 21.797], [5.725, 4.548, 17.829], [4.265, 10.314, 17.54], [7.242, 1.204, 19.566], [10.049, 1.226, 21.799], [4.535, 1.283, 19.681], [2.792, 2.832, 15.518], [3.024, 9.96, 19.24], [6.241, 8.221, 23.323], [3.306, 6.527, 19.145], [5.832, 1.267, 18.117], [7.388, 9.975, 22.893], [3.156, 3.017, 19.194], [9.753, 1.158, 19.452], [2.029, 1.374, 19.376], [2.138, 6.473, 22.893], [5.915, 9.972, 21.508], [2.136, 2.974, 22.902], [8.675, 4.725, 23.27], [2.026, 8.084, 19.404], [0.984, 1.223, 23.326], [9.646, 1.048, 16.407], [2.056, 4.795, 19.499], [1.427, 9.944, 17.959], [9.766, 6.375, 17.746], [8.675, 1.222, 23.272], [9.795, 8.197, 19.724], [4.6, 4.604, 19.602], [8.48, 6.551, 19.275], [6.232, 1.223, 23.322], [10.49, 0.376, 14.231], [3.426, 1.226, 23.27], [0.987, 4.727, 23.328], [10.053, 8.226, 21.795], [8.448, 2.941, 19.148], [0.539, 8.118, 17.934], [10.052, 4.722, 21.802], [7.32, 4.929, 18.987], [8.642, 6.476, 21.311], [8.68, 8.227, 23.264], [3.395, 6.471, 21.311], [2.136, 9.978, 22.892], [3.392, 2.978, 21.316], [4.8, 4.719, 21.802], [7.247, 8.078, 18.983], [5.916, 6.469, 21.511], [0.582, 4.809, 18.138], [4.483, 8.343, 19.547], [6.947, 10.236, 17.498], [3.304, 10.311, 15.863], [6.993, 2.861, 17.687], [3.595, 8.55, 15.648], [3.261, 4.992, 15.406], [6.828, 6.465, 14.751], [5.662, 8.408, 17.352], [9.157, 9.452, 15.583], [10.02, 2.131, 14.954], [5.15, 6.217, 13.912], [4.421, 2.902, 17.482], [4.771, 6.383, 17.716], [1.552, 7.001, 12.649], [4.829, 1.72, 13.138], [0.591, 5.222, 11.561], [9.879, 3.201, 17.765], [4.576, 4.663, 11.372], [1.872, 6.428, 17.441], [8.535, 2.923, 14.29], [6.007, 4.901, 15.81], [2.221, 7.037, 15.182]]}, "run_times": ["melt and quench of 2 cells with the learned potential PET-MAD, 64 runs (164 atoms): 1,965 to 5,488 s each on 4 vCPUs (AMD EPYC, Intel Xeon).", "r²SCAN relaxation, 127 runs (164 atoms): 103 to 983 s each on 16 vCPUs (AMD EPYC, Intel Xeon).", "HSE06 single point, 4 runs (164 atoms): 441 to 606 s each on 16 vCPUs (AMD EPYC)."]}